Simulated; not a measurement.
{"formula": "V2Rh3Ir3", "space_group": "Pmmm", "property": "Bader charges", "method": {"name": "r²SCAN, with Bader's analysis of the density", "program": "our DFT code", "known_error": "In our tests on over 100 crystals, our DFT code's and VASP's mean charges of an element differed by 0.01 e in the median, and by about 0.3 e at most, in perchlorates, where our DFT code's match a calculation with all the electrons."}, "notes": ["Sites are numbered by element in the order of the structure's list, and are given only where an element's atoms differ by 0.05 e or more.", "A Bader charge is not an oxidation state: in a salt it's usually smaller, and in an alloy it also counts how the atoms share the space.", "Our own script averages the atoms' charges, and gives any maximum of the density on a bond between two like atoms of a non-metal or metalloid to those atoms.", "Electrons between the atoms, as in an electride, count as an atom's unless the density has a maximum there.", "The values leave out spin–orbit coupling."], "structure": {"cell": {"a": 3.79, "b": 3.814, "c": 7.539}, "sites": [["V", "2q", 0, 0, 0.2499], ["Rh", "1e", 0, 0.5, 0], ["Rh", "2t", 0.5, 0.5, 0.2495], ["Ir", "1b", 0.5, 0, 0], ["Ir", "1d", 0.5, 0, 0.5], ["Ir", "1g", 0, 0.5, 0.5]], "relaxed_in": "r²SCAN", "starting_structure": "a calculated one from the Alexandria database"}, "values": {"mean_charges_e": {"V": 1.36, "Rh": -0.3, "Ir": -0.6}, "charges_of_unlike_sites_e": {"Rh1": -0.34, "Rh2": -0.29, "Ir1": -0.68, "Ir2": -0.57, "Ir3": -0.56}, "mean_basin_volumes_Å3": {"V": 8.7, "Rh": 14.2, "Ir": 16.3}}, "ground_state": {"method": "r²SCAN", "program": "our DFT code", "energy_above_hull_meV_per_atom": 8, "magnetic_order": "none"}, "run_times": {"this_property": ["Our DFT code, r²SCAN single point with Bader charges (8 atoms, 800 k-points): 39 s on 4 vCPUs (Intel Xeon)."]}}